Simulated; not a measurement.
{"title": "P in place of Ge, by its depth in Cl-covered Ge(110)", "sort": "surface segregation", "process": "epitaxy on Ge from the vapour, or its doping, pretreatment or contamination", "equation": "P (deep) + Ge (shallow) → P (shallow) + Ge (deep)", "surface": "Cl-covered Ge(110): unreconstructed. Each dangling bond bears Cl. That layer is crowded, so taking an atom from it also relieves strain.", "series": [{"series": "surface segregation, as the crystal changes (dopant: P; face: (110); cover: Cl)", "what_changes": "the crystal", "here": "Ge"}, {"series": "surface segregation, as the face changes (dopant: P; crystal: Ge; cover: Cl)", "what_changes": "the face", "here": "(110)"}, {"series": "surface segregation, as the cover changes (dopant: P; crystal: Ge; face: (110))", "what_changes": "the cover", "here": "Cl"}, {"series": "surface segregation, as the dopant changes (crystal: Ge; face: (110); cover: Cl)", "what_changes": "the dopant", "here": "P"}], "method": {"slab": "The slab has 9 atomic layers, and was built at the bulk's r²SCAN+rVV10 lattice constants. Its lowest layer is held, as is the underside's ending of H. The top's reconstruction and cover were chosen, and weren't tested against others. The dopant was relaxed from the lattice's sites. No other form, such as an interstitial, was searched for. For this record DFT relaxed all but the 24 held atoms of the slab's 132 (Ge₁₀₇PH₁₂Cl₁₂), in a periodic cell of 12.00 by 11.31 Å at 90° (1.36 nm²) that is 32.5 Å high.", "dft": "Plane-wave PAW DFT in our DFT code, with a cutoff of 510 eV (around which the plane waves fade out), a 2×2 mesh of k-points shifted from Γ by 0.5 and 0.5 of a step, Gaussian smearing of 0.02 eV and a dipole correction. Each gas is one molecule in a box, at the same cutoff. Structures were converged on r²SCAN+rVV10's own forces, to 0.03 eV/Å unless a doubt says otherwise, by our optimiser, in which a learned potential only chooses the next point. Each energy is then a single point with a search for lower electronic states, magnetic ones included. The values in HSE06-D3(BJ), rev-vdW-DF2, RPBE and ωB97M-V are such single points on r²SCAN+rVV10's structures, and not those methods' own minima or saddles. RPBE has no dispersion term, so can put a state that dispersion binds, as it does a large adsorbed molecule, far too high.", "search": "Each slab was relaxed by DFT from the built lattice, with no search for rebuilt forms, so a lower form may exist."}, "known_errors": ["This sort of step missed our check against measurements. Against 6 measured segregation enthalpies on Si(001) and Ge(001), r²SCAN+rVV10 was off by 0.29 eV on average (53% of their mean size), and too low in 4. On the same structures the error was 0.30 eV (53%) in HSE06-D3(BJ), 0.26 eV (47%) in rev-vdW-DF2, 0.28 eV (51%) in RPBE. Of 9 differences over 0.3 eV between those cases, r²SCAN+rVV10 had the right sign in 8, and was off by 0.39 eV (72%) on average. The references are all one laboratory's, from growth that may not have reached equilibrium, and no compound was checked.", "On our structures, mostly of non-metals, VASP's single points repeated 133 of r²SCAN+rVV10's barriers to 0.008 eV on average (1% of their mean size), and 159 reaction energies to 0.012 eV (1%). A finer k-mesh moved such values by under 0.01 eV on average (under 1%), and by 0.17 eV at most.", "Segregation energies can depend more on the k-mesh than that average, where the dopant gives a carrier. A dopant can also give its carrier to the surface's own states, and its energy then needn't have levelled off by the deep reference's layer.", "Energies are electronic ones, extrapolated to no smearing, with no zero-point, thermal or entropy terms and no spin–orbit coupling. They hold for this slab and coverage, and the slab's size wasn't varied for this case."], "values": [{"quantity": "segregation energy to the top atomic layer", "definition": "The neutral slab's energy with the P atom there, less that with it in the sixth atomic layer, so it's negative where the shallower site is favoured. There is one P atom to 136 Å² of the face, so neither state is the dilute bulk's. In a covered site the P atom starts bonded to that site's Cl.", "eV": {"r²SCAN+rVV10": -0.37, "HSE06-D3(BJ)": -0.3, "rev-vdW-DF2": -0.37, "RPBE": -0.35}, "agreement": "The slab's 3 methods with dispersion agree on the sign, and span 0.07 eV, or 19% of r²SCAN+rVV10's value. RPBE, without dispersion, has the same sign as r²SCAN+rVV10."}, {"quantity": "segregation energy to the second atomic layer", "definition": "As for the value before, at this site.", "eV": {"r²SCAN+rVV10": -0.3, "HSE06-D3(BJ)": -0.14, "rev-vdW-DF2": -0.48, "RPBE": -0.41}, "agreement": "The slab's 3 methods with dispersion agree on the sign, and span 0.34 eV, or 113% of r²SCAN+rVV10's value. RPBE, without dispersion, has the same sign as r²SCAN+rVV10."}, {"quantity": "segregation energy to the third atomic layer", "definition": "As for the value before, at this site.", "eV": {"r²SCAN+rVV10": -0.16, "HSE06-D3(BJ)": -0.01, "rev-vdW-DF2": -0.34, "RPBE": -0.26}, "agreement": "The slab's 3 methods with dispersion agree on the sign, and span 0.33 eV, or 206% of r²SCAN+rVV10's value. RPBE, without dispersion, has the same sign as r²SCAN+rVV10."}, {"quantity": "segregation energy to the fourth atomic layer", "definition": "As for the value before, at this site.", "eV": {"r²SCAN+rVV10": -0.02, "HSE06-D3(BJ)": -0.01, "rev-vdW-DF2": -0.04, "RPBE": -0.05}, "agreement": "The slab's 3 methods with dispersion agree on the sign, and span 0.03 eV."}, {"quantity": "segregation energy to the top atomic layer, with that site's Cl gone to the gas as ½ Cl₂", "definition": "The energy of the slab with a bare P atom in its top layer and of half a Cl₂ molecule, less that of the wholly covered slab with the P atom in the sixth atomic layer.", "eV": {"r²SCAN+rVV10": -0.18, "HSE06-D3(BJ)": -0.29, "rev-vdW-DF2": -0.15, "RPBE": -0.64}, "agreement": "The slab's 3 methods with dispersion agree on the sign, and span 0.14 eV, or 78% of r²SCAN+rVV10's value. RPBE, without dispersion, has the same sign as r²SCAN+rVV10."}], "notes": ["HSE06-D3(BJ)'s values are less sure, since the program warned of the state “P in the second atomic layer”, the state “P in the third atomic layer”, the state “P in the fourth atomic layer” and the state “P in the sixth atomic layer” (gap may close)."], "states": {"about": "All of these are r²SCAN+rVV10's, unless a key names another method. An atom's number is its place in the cell, and a bonded neighbour is any atom within about 1.3 times the sum of the covalent radii, which at a saddle can be a mere contact. Bader's charges are left out where their basins were doubtful, and on a slab with covalent bonds between like atoms, where their signs can mislead. Löwdin's are on another scale, and are too positive by the electrons that their orbitals miss, as their mean shows. Atoms' moments are Hirshfeld's. A slab's gap and edges are those of the whole thin slab at its k-points, surface states and underside included, so they aren't the material's own. Those points omit Γ, so they can overstate even the slab's gap, and serve only to compare states. Where a molecule has no bound empty level, its LUMO is a state of its box. The dipole is the whole cell's, and is positive where its positive end is on top.", "each": [{"state": "P in the top atomic layer", "formula": "Ge₁₀₇PH₁₂Cl₁₂", "forms_relaxed_by_dft": 1, "bonded_neighbours_Å": {"P8": "Cl131 2.11, Ge5 2.37, Ge4 2.37, Ge20 2.54"}, "loewdin_charges_e": {"P8": 0.29, "mean of all atoms": 0.03}, "moments_muB": {"cell": 1.0, "P8": 0.26, "Ge20": 0.18, "Cl131": 0.18}, "gap_eV": {"r²SCAN+rVV10": 0.62, "HSE06-D3(BJ)": 0.94}, "band_edges_from_the_vacuum_eV": {"r²SCAN+rVV10": {"highest_filled": -6.12, "lowest_empty": -5.5}, "HSE06-D3(BJ)": {"highest_filled": -6.33, "lowest_empty": -5.39}}, "dipole_e_Å": -1.34, "positions_Å": "Ge4 2.12 4.36 23.10; Ge5 5.88 4.36 23.10; P8 4.00 5.74 23.51; Ge20 4.00 6.93 21.27; Cl131 4.00 5.71 25.63"}, {"state": "P in the second atomic layer", "formula": "Ge₁₀₇PH₁₂Cl₁₂", "forms_relaxed_by_dft": 1, "bonded_neighbours_Å": {"P20": "Ge8 2.34, Ge32 2.38, Ge23 2.42, Ge22 2.42"}, "loewdin_charges_e": {"P20": 0.06, "mean of all atoms": 0.03}, "moments_muB": {"cell": 0.67}, "gap_eV": {"r²SCAN+rVV10": 0.03, "HSE06-D3(BJ)": 0.08}, "dipole_e_Å": -1.2, "positions_Å": "Ge8 4.00 5.68 22.97; P20 4.00 7.09 21.10; Ge22 2.02 8.46 21.33; Ge23 5.98 8.46 21.32; Ge32 4.00 5.66 19.20"}, {"state": "P in the third atomic layer", "formula": "Ge₁₀₇PH₁₂Cl₁₂", "forms_relaxed_by_dft": 1, "bonded_neighbours_Å": {"P32": "Ge20 2.37, Ge44 2.41, Ge28 2.43, Ge29 2.43"}, "loewdin_charges_e": {"P32": 0.07, "mean of all atoms": 0.03}, "moments_muB": {"cell": 0.74}, "gap_eV": {"r²SCAN+rVV10": 0.03, "HSE06-D3(BJ)": 0.09}, "dipole_e_Å": -1.29, "positions_Å": "Ge20 4.00 7.06 21.11; Ge28 2.02 4.26 19.30; Ge29 5.98 4.26 19.30; P32 4.00 5.67 19.19; Ge44 4.00 7.06 17.23"}, {"state": "P in the fourth atomic layer", "formula": "Ge₁₀₇PH₁₂Cl₁₂", "forms_relaxed_by_dft": 1, "bonded_neighbours_Å": {"P44": "Ge47 2.43, Ge46 2.43, Ge56 2.43, Ge32 2.43"}, "loewdin_charges_e": {"P44": 0.05, "mean of all atoms": 0.03}, "moments_muB": {"cell": 0.96}, "gap_eV": {"r²SCAN+rVV10": 0.06, "HSE06-D3(BJ)": 0.14}, "band_edges_from_the_vacuum_eV": {"HSE06-D3(BJ)": {"highest_filled": -5.22, "lowest_empty": -5.07}}, "dipole_e_Å": -1.34, "positions_Å": "Ge32 4.00 5.67 19.24; P44 4.00 7.07 17.25; Ge46 2.02 8.48 17.24; Ge47 5.98 8.48 17.24; Ge56 4.00 5.68 15.25"}, {"state": "P in the sixth atomic layer", "formula": "Ge₁₀₇PH₁₂Cl₁₂", "forms_relaxed_by_dft": 1, "bonded_neighbours_Å": {"P68": "Ge80 2.43, Ge56 2.43, Ge70 2.43, Ge71 2.43"}, "loewdin_charges_e": {"P68": 0.04, "mean of all atoms": 0.03}, "moments_muB": {"cell": 0.96}, "gap_eV": {"r²SCAN+rVV10": 0.06, "HSE06-D3(BJ)": 0.14}, "band_edges_from_the_vacuum_eV": {"HSE06-D3(BJ)": {"highest_filled": -5.27, "lowest_empty": -5.12}}, "dipole_e_Å": -1.46, "positions_Å": "Ge56 4.00 5.68 15.22; P68 4.00 7.07 13.23; Ge70 2.02 8.48 13.24; Ge71 5.98 8.48 13.24; Ge80 4.00 5.66 11.24"}, {"state": "P in the top atomic layer, without that site's Cl", "formula": "Ge₁₀₇PH₁₂Cl₁₁", "forms_relaxed_by_dft": 1, "bonded_neighbours_Å": {"P8": "Ge20 2.34, Ge5 2.35, Ge4 2.35"}, "loewdin_charges_e": {"P8": -0.03, "mean of all atoms": 0.03}, "gap_eV": {"r²SCAN+rVV10": 1.35, "HSE06-D3(BJ)": 1.72}, "band_edges_from_the_vacuum_eV": {"r²SCAN+rVV10": {"highest_filled": -6.41, "lowest_empty": -5.06}, "HSE06-D3(BJ)": {"highest_filled": -6.64, "lowest_empty": -4.92}}, "dipole_e_Å": -1.34, "positions_Å": "Ge4 2.17 4.45 23.07; Ge5 5.83 4.45 23.08; P8 4.00 5.91 23.26; Ge20 4.00 6.98 21.18"}, {"state": "Cl₂ in the gas", "formula": "Cl₂", "bonded_neighbours_Å": {"Cl1": "Cl2 1.99"}, "loewdin_charges_e": {"Cl1": 0.05, "mean of all atoms": 0.05}, "homo_lumo_gap_eV": {"r²SCAN+rVV10": 3.47, "HSE06-D3(BJ)": 4.75}}]}, "run_times": ["r²SCAN+rVV10 relaxation in our DFT code, with the learned potential PET-MAD choosing the steps, 5 runs (132 atoms): 443 to 1,013 s each on 32 vCPUs (AMD EPYC, Intel Xeon).", "r²SCAN+rVV10 single point in our DFT code, with a search for lower electronic states, 5 runs (132 atoms): 232 to 367 s each on 32 vCPUs (AMD EPYC, Intel Xeon).", "r²SCAN+rVV10 relaxation in our DFT code, with the learned potential PET-MAD choosing the steps (131 atoms): 880 s on 16 vCPUs (Intel Xeon).", "r²SCAN+rVV10 single point in our DFT code, with a search for lower electronic states (131 atoms): 299 s on 16 vCPUs (AMD EPYC).", "r²SCAN+rVV10 relaxation of a molecule in our DFT code, with the learned potential PET-MAD choosing the steps (2 atoms): 25 s on 8 vCPUs (AMD EPYC).", "r²SCAN+rVV10 single point of a molecule in our DFT code, with a search for lower electronic states (2 atoms): 19 s on 8 vCPUs (AMD EPYC).", "rev-vdW-DF2 single point in our DFT code, with a search for lower electronic states, 5 runs (132 atoms): 343 to 1,078 s each on 32 vCPUs (AMD EPYC, Intel Xeon).", "RPBE single point in our DFT code, with a search for lower electronic states, 5 runs (132 atoms): 220 to 1,623 s each on 32 vCPUs (AMD EPYC, Intel Xeon).", "HSE06-D3(BJ) single point in our DFT code, with a search for lower electronic states, 5 runs (132 atoms): 767 to 4,674 s each on 60 vCPUs (AMD EPYC, Intel Xeon).", "rev-vdW-DF2 single point in our DFT code, with a search for lower electronic states (131 atoms): 655 s on 16 vCPUs (Intel Xeon).", "RPBE single point in our DFT code, with a search for lower electronic states (131 atoms): 194 s on 16 vCPUs (AMD EPYC).", "HSE06-D3(BJ) single point in our DFT code, with a search for lower electronic states (131 atoms): 2,993 s on 32 vCPUs (Intel Xeon).", "ωB97M-V single point in our DFT code, with a search for lower electronic states (131 atoms): 120 s on one H100.", "rev-vdW-DF2 single point of a molecule in our DFT code, with a search for lower electronic states (2 atoms): 15 s on 8 vCPUs (Intel Xeon).", "RPBE single point of a molecule in our DFT code, with a search for lower electronic states (2 atoms): 8 s on 8 vCPUs (Intel Xeon).", "HSE06-D3(BJ) single point of a molecule in our DFT code, with a search for lower electronic states (2 atoms): 13 s on 8 vCPUs (Intel Xeon).", "ωB97M-V single point of a molecule in our DFT code, with a search for lower electronic states (2 atoms): 32 s on 8 vCPUs (Intel Xeon)."]}